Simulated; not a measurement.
{"formula": "NiTi2O5", "space_group": "Cmcm", "property": "electric field gradients and quadrupole couplings", "method": {"name": "r²SCAN+U (U = 2.4 eV on Ni and 1.4 eV on Ti)", "program": "our DFT code", "known_error": "In our tests on 74 crystals, none a known magnet or with a U, 83 quadrupole couplings lay typically 10% from the measured ones, but small ones can be far off, and in four salts with nearly degenerate d orbitals Fe's Mössbauer splittings were mostly 1.6 to 3 times too large."}, "notes": ["The gradients are for atoms at rest. Vzz is the tensor's principal value of largest size. A coupling is the size of eQVzz/h, for the isotope's tabulated quadrupole moment Q (Stone, IAEA, INDC(NDS)-0833, 2021). A site's number counts its element's sites in the structure's order.", "The gradient at Ni is less sure than the known error says. In our repeats of gradients over 0.3 × 10²¹ V/m² that passed our other checks, our DFT code's and VASP's sizes differed by over a quarter at 17 of 48 sites of Ni and 12 of 44 of Ir, against 4% of all others.", "The gradients are those of the magnetic state, whose order, uneven filling of the orbitals or slight distortion can give a site a gradient or an asymmetry that the structure's symmetry forbids. Where it makes a site's atoms differ, the largest is given. An NQR line leaves out the hyperfine field of that order, which would split it.", "The remaining notes are on the crystal's structure and ground state.", "In our tests on oxides of divalent Mn or Ni, the gap in r²SCAN with a U was mostly too narrow, by up to 1.8 eV.", "r²SCAN+U can choose the wrong magnetic order, or give one to a crystal that really has none."], "caution": "Some of these results are doubtful; see the notes after them.", "values": {"sites": {"Ni": {"Vzz_1e21_V_per_m2": 3.13, "asymmetry": 0.87, "isotope": "61Ni", "quadrupole_coupling_size_MHz": 12.3, "highest_NQR_line_MHz": 6.87}, "Ti": {"Vzz_1e21_V_per_m2": 1.61, "asymmetry": 0.36, "Vzz_axis": "at 68° to its shortest bond (to O)", "isotope": "49Ti", "quadrupole_coupling_size_MHz": 9.62, "highest_NQR_line_MHz": 2.03}, "O1": {"Vzz_1e21_V_per_m2": 0.136, "asymmetry": 0.27, "isotope": "17O", "quadrupole_coupling_size_MHz": 0.084, "highest_NQR_line_MHz": 0.025}, "O2": {"Vzz_1e21_V_per_m2": 2.51, "asymmetry": 0.19, "isotope": "17O", "quadrupole_coupling_size_MHz": 1.56, "highest_NQR_line_MHz": 0.464}, "O3": {"Vzz_1e21_V_per_m2": 1.97, "asymmetry": 0.91, "isotope": "17O", "quadrupole_coupling_size_MHz": 1.22, "highest_NQR_line_MHz": 0.328}}}, "structure": {"cell": {"a": 3.789, "b": 9.612, "c": 9.963}, "sites": [["Ni", "4c", 0, 0.1941, 0.25], ["Ti", "8f", 0, 0.1354, 0.5678], ["O", "4c", 0, 0.7758, 0.25], ["O", "8f", 0, 0.0468, 0.1128], ["O", "8f", 0, 0.3153, 0.0624]], "relaxed_in": "r²SCAN+U (U = 2.4 eV on Ni and 1.4 eV on Ti)", "starting_structure": "a calculated one from the Open Quantum Materials Database"}, "ground_state": {"method": "r²SCAN+U", "program": "our DFT code", "energy_above_hull_meV_per_atom": 34, "magnetic_order": "antiferromagnetic"}, "notes_on_the_results": {"notes": ["Where the asymmetry is near 1, Vzz's sign and axis say little."]}, "run_times": {"this_property": ["Our DFT code, r²SCAN+U single point with electric field gradients (16 atoms, 240 k-points, spin-polarised): 41 s on 16 vCPUs (AMD EPYC)."]}}